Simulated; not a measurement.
{"formula": "Ru3S8", "space_group": "R-3", "property": "plasma frequency and Fermi velocity", "method": {"name": "r²SCAN", "program": "The DFT code and BoltzTraP2 26.3.1", "known_error": "In our tests on 28 metals, its plasma frequencies missed the measured ones by 13% in the median and were mostly too high, most of all in the magnets Fe and FeSn, at 1.7 and 2.6 times the measured."}, "notes": ["BoltzTraP2 interpolated the bands from 188 irreducible k-points. The sums over the Fermi surface are at 300 K, without spin–orbit coupling. The plasma frequency is Drude's, unscreened. All electrons are taken to have one mean free path λ, which isn't calculated. Correlations that make electrons heavier are left out."], "values": {"plasma_frequency_eV": 1.89, "rms_fermi_velocity_1e5_m_per_s": 2.19, "resistivity_times_mean_free_path_1e-16_ohm_m2": 31.8, "lowest_plasma_frequency_eV": 1.86, "highest_plasma_frequency_eV": 1.95, "resistivity_times_mean_free_path_along_best_axis_1e-16_ohm_m2": 30.9, "resistivity_times_mean_free_path_along_worst_axis_1e-16_ohm_m2": 32.3}, "structure": {"cell": {"a": 8.078, "c": 9.709}, "sites": [["Ru", "9d", 0.5, 0, 0.5], ["S", "6c", 0, 0, 0.1127], ["S", "18f", 0.0253, 0.2742, 0.3652]], "relaxed_in": "r²SCAN", "starting_structure": "a calculated one from the Alexandria database"}, "ground_state": {"method": "r²SCAN", "program": "dft", "energy_above_hull_meV_per_atom": 84, "magnetic_order": "none"}, "notes_on_the_results": {"notes": ["The plasma frequency is 1.86 eV in the ab plane and 1.95 along c, with a root mean square of 1.89. On their own k-mesh, these sums have 0.47 states per eV and atom at the Fermi level.", "The resistivity times λ is 32.3 × 10⁻¹⁶ Ω m² in the ab plane and 30.9 along c, with a harmonic mean of 31.8."]}, "run_times": {"this_property": ["r²SCAN single point with band energies, 3 runs (11 atoms, 250 k-points): from 8 s (bands at 78 k-points) to 29 s (bands at 320 k-points) on 16 vCPUs (Intel Xeon), summing to 48 s.", "BoltzTraP2, band interpolation and Boltzmann transport, 2 runs (11 atoms, 3 bands): 2 s (78 irreducible k-points) and 2 s (188 irreducible k-points) on 4 vCPUs (AMD EPYC).", "Together these used 13 vCPU-minutes."]}}